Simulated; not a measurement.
{"property": "adsorption energy", "adsorbate": "HfBr4", "adsorbate_name": "hafnium tetrabromide", "adsorbate_formula": "Br4Hf", "surface": "W(110), with half a layer of O in threefold hollows (2×1)", "series": ["Adsorption of compounds of Hf on W(110), with half a layer of O in threefold hollows (2×1), changing the ligands", "Adsorption of HfBr4 on metals with adsorbed O, changing the metal, with its usual cover of O"], "definition": "The energy of the slab with one adsorbate, less those of the relaxed clean slab and the free adsorbate, so that a negative one means binding. It has no zero-point, thermal or spin–orbit term.", "method": "Plane-wave PAW DFT, with a dipole correction and Gaussian smearing of 0.2 eV, extrapolated to none. r²SCAN+rVV10 relaxed the slabs at a cutoff of 570 eV with a Γ-centred 3×3 mesh. rev-vdW-DF2 and vdW-DF2 each relaxed the lowest structure and its references again, with no search of its own (so a looser form may be lower in it) and with the slab scaled to its own lattice, at 510 eV (570 for vdW-DF2). The free adsorbate is in a box, at Γ with 0.01 eV of smearing. The DFT code's cutoffs are the middle of a smooth edge, and its single points have its search for lower electronic states. The slab's runs have no spin.", "slab": "The slab was cut from the bulk crystal, with 4 atomic layers. The lowest 2 are held at the bulk's places. Its cell has 64 W and 8 O, and one adsorbate on one side, which is 0.88 per nm².", "search": "The learned potential PET-MAD with D3 and another learned potential proposed poses from 208 starts and 48 further moves. DFT took a few steps in 10 trials, and went on to relax 3. The search was for the whole molecule, and didn't look for its reactions, whose products may lie much lower. Starts were put in contact, so a barrier may lie between the gas and a structure here.", "known_errors": "This sort of face wasn't checked against measurements. On others r²SCAN+rVV10 mostly bound small adsorbates too strongly, with mean errors of 23% for atoms, radicals and CO on bare metals, 31% for other molecules there and 41% on bare conducting compounds. Against the RPA on its own structures, on Cu, Ru, Mo and TiN, r²SCAN+rVV10 bound molecules more strongly by 0.42 eV on average (44%, in 38 cases), and atoms and radicals by 0.45 eV (12%, in 17). rev-vdW-DF2 did so by 21% and 13%. In 70 random cases, two searches that were at least as thorough as this one differed by over 0.05 eV in five (by up to 1.2 eV, or about 50%), and in a sixth only one of them found a minimum with the molecule whole. So a lower structure is missed in a few per cent or more. In 25 cases, 1.3 to 2 times the area moved the energy by 0.02 eV on average (1%), and 0.19 at most. On ten metallic faces two more held layers moved CO's and O's energies by 0.06 eV on average (2%), and by 0.13 at most.", "doubts": ["Some of these results are doubtful; see the notes after them."], "adsorption_energy_eV": {"r²SCAN+rVV10": -2.75, "rev-vdW-DF2": -2.33, "vdW-DF2": -1.24}, "agreement": "The 3 functionals agree on the sign. They span 1.51 eV, or 55% of r²SCAN+rVV10's value.", "in_r²SCAN+rVV10": {"geometry": {"about": "A bond here is a distance within 0.4 Å of the sum of two covalent radii, or 0.3 Å with H.", "binding": "Its Hf is bonded to 2 O of the surface; 2 of its Br are each bonded to 2 W of the surface; 1 of its Br is bonded to 1 W of the surface.", "bonds_to_the_surface": {"adsorbate Hf (which had bonds to 4 Br) to surface O (which had bonds to 3 W)": {"ang": [2.03, 2.04], "bond_index_ICOBI": [0.65, 0.63]}, "adsorbate Br (which had bonds to 1 Hf) to surface W (which had 1 O among its neighbours)": {"ang": [2.75, 2.75, 2.76], "bond_index_ICOBI": [0.32, 0.33, 0.29]}, "adsorbate Br (which had bonds to 1 Hf) to surface W (which had 2 O among its neighbours)": {"ang": [2.95, 3.03], "bond_index_ICOBI": [0.16, 0.13]}}, "height_of_its_lowest_Br_over_the_outermost_O_ang": 1.33, "its_most_changed_bonds_free_and_adsorbed_ang": {"Br–Hf": [[2.446, 2.985], [2.446, 2.721], [2.446, 2.647], [2.446, 2.494]]}, "largest_move_in_the_slab_but_for_H_ang": {"O": 0.24}, "shortest_distance_to_its_periodic_images_ang": 5.6}, "parts_of_the_energy_eV": {"straining_the_slab": 0.79, "straining_the_adsorbate": 2.82, "between_its_periodic_images_without_the_slab": -0.01, "joining_the_two_in_those_shapes": -6.35}, "rVV10's_term_within_the_whole_eV": -0.97, "bader_charges_e": {"net_on_the_adsorbate's_atoms": 0.12, "at_its_closest_bonds_before_and_after": {"adsorbate Hf (which had bonds to 4 Br)": [2.22, 2.3], "surface O (which had bonds to 3 W)": [-1.14, -1.26], "surface W (which had 1 O among its neighbours)": [0.39, 0.54], "adsorbate Br (which had bonds to 1 Hf)": [-0.56, -0.52]}}, "dipole_of_the_free_adsorbate_debye": 0.0, "work_function_clean_and_covered_eV": [5.13, 5.18], "d_band_centre_of_the_clean_site_from_the_fermi_level_eV": {"W": -0.18}, "vibrations": {"about": "Harmonic and unscaled. The slab is fixed but for atoms bonded to the adsorbate (unless 6.5 or more times as heavy as their partner), so some modes are partly the slab's. The zero-point change is with all of it fixed. The adsorbed list has only modes with over 12% of their kinetic energy on the adsorbate, so it may lack the Hf–O stretching against the surface, in which mostly the slab's lighter atom moves. Modes against the surface are rough, and those under 100 cm⁻¹ aren't listed.", "free_per_cm": [277, 275, 275, 234], "adsorbed_per_cm": [251, 192, 189, 177, 172, 163, 160, 156, 145, 129, 126, 124, 117, 112, 109], "change_of_zero_point_energy_on_adsorption_eV": 0.02}, "structure": {"about": "In Å, from the slab's nearest atom, with z along the outward normal.", "cell_ang": [[10.951, 0.0, 0.0], [-3.65, 10.325, 0.0], [0.0, 0.0, 29.0]], "adsorbate": ["Hf -1.05 1.11 1.32", "Br -3.58 2.13 1.25", "Br 1.77 2.07 1.22", "Br -0.83 1.48 3.78", "Br -2.26 -1.24 1.47"], "nearest_atoms_of_the_slab": ["O 0.00 0.00 0.00", "O -0.96 2.65 -0.02", "W 2.94 1.74 -1.25", "W -1.70 -0.84 -1.20", "W -2.56 1.74 -1.29", "W 0.34 1.70 -1.33", "W -5.17 1.66 -1.29", "O 4.44 2.62 -0.12", "O -4.78 -2.60 -0.15", "O -5.70 -0.02 -0.14", "W -3.45 4.36 -1.34", "W -4.30 -0.95 -1.29", "W 2.03 4.37 -1.35", "O 0.73 -2.59 -0.14", "O -1.99 5.19 -0.15", "W -3.34 -3.51 -1.29", "O 3.48 5.17 -0.15", "W -0.72 -3.40 -1.33"]}}, "as_the_other_functionals_relaxed_it": {"rev-vdW-DF2": {"lattice_longer_by_percent": 0.3, "binding": "Its Hf is bonded to 2 O of the surface; 1 of its Br is bonded to 1 W of the surface; 2 of its Br are each bonded to 2 W of the surface.", "bond_from_its_Hf_to_O_ang": 2.04}, "vdW-DF2": {"lattice_longer_by_percent": 2.7, "binding": "Its Hf is bonded to 2 O of the surface; 3 of its Br are each bonded to 1 W of the surface.", "bond_from_its_Hf_to_O_ang": 2.12}}, "orbital_levels_from_the_vacuum_eV": {"about": "An empty level within 1.2 eV of the vacuum is left out.", "r²SCAN+rVV10": {"free_adsorbate": {"highest_filled": -7.93, "lowest_empty": -2.91}}}, "notes_on_the_results": {"doubts": ["It counts as whole, but has 1 Br–Hf bond stretched by over 18%, and so has gone part of the way to a reaction."]}, "runs_below": "They are those on the slab with its adsorbate, and any that ran out of memory. The references' had like inputs, and are left out with their warnings. The first steps were stopped after six on purpose, which the DFT code can call a failure.", "run_times": ["relaxations with a learned potential, and not DFT (77 atoms): 23 s on one shared H100.", "search for poses with the learned potential PET-MAD-S 1.6.0 and D3 (77 atoms): 694 s on 16 vCPUs (AMD EPYC).", "r²SCAN+rVV10 first steps from several poses in the DFT code, 3 runs (77 atoms): 634 to 1,914 s each on 8 vCPUs (AMD EPYC, Intel Xeon).", "r²SCAN+rVV10 relaxation, 3 runs (77 atoms): 561 to 3,333 s each on 8 vCPUs (AMD EPYC, Intel Xeon).", "r²SCAN+rVV10 forces at displaced structures, for vibrations, in the DFT code (77 atoms): 8,642 s on 8 vCPUs (AMD EPYC).", "r²SCAN+rVV10 single point (77 atoms): 365 s on 16 vCPUs (AMD EPYC).", "run in the DFT code that needed more memory, 2 runs: 139 to 581 s each on 8 vCPUs (AMD EPYC, Intel Xeon).", "rev-vdW-DF2 relaxation (77 atoms): 225 s on 8 vCPUs (AMD EPYC).", "rev-vdW-DF2 single point (77 atoms): 139 s on 16 vCPUs (Intel Xeon).", "vdW-DF2 relaxation (77 atoms): 276 s on 16 vCPUs (AMD EPYC).", "vdW-DF2 single point (77 atoms): 60 s on 16 vCPUs (AMD EPYC)."]}